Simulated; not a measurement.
{"material": "amorphous SiO₂/largely crystalline HfO₂ with an oxide layer of 75% Gd and 25% Mg", "family": "dipole layers between amorphous silica and largely crystalline hafnia", "design": {"dopant": "Gd", "codopant": "Mg", "share": 25}, "added_cations_1e14_per_cm2": {"Gd": 5.44, "Mg": 1.81}, "method": "Learned potentials made this structure. NEP89 quenched the two films, and PET-MAD relaxed them, and then, with every mass set to 25 u, melted the middle of the stack at 5000 K, held it at 3200 K for 4.5 ps, cooled it to 1400 K in 9 ps and then to 100 K, and relaxed it. r²SCAN in VASP at 420 eV (PAW, Γ point, dipole correction) then relaxed it for up to 12 steps, towards 0.12 eV/Å. Atoms tagged 0 stayed where the potentials put them, and those tagged 2 moved as one body. A threshold shift is the vacuum step of a blank, which is the same stack with a layer of HfO₂, less this stack's. The learned potential is poor for open 4f shells, so it melted Y in place of Gd, and only the DFT relaxation tells the two apart. There Gd is trivalent, with its 4f electrons held in the core, so their levels are left out of the gap. Our DFT code has no PAW file of Eu, Gd or Yb with 4f in the core, so VASP calculated these cells. The undoped ones are our DFT code's.", "check_against_measurements": "This method missed its check: for six elements, differences between mean shifts were 0.32 V off, where 0.25 was allowed and predicting no change gives 0.44. That supports a large change's direction, and not its size. The other quantities are unchecked. Measured with Gd alone, in other stacks: about −0.35 V from a cap of unknown dose, though +0.11 V without the gate's silicon overlayer (Caraveo-Frescas et al., Applied Physics Letters, 2012).", "limits": "There is no silicon channel, gate metal or fixed charge, and the layer was put at the interface by hand. The potentials have no explicit long-range electrostatics. PET-MAD's energies favour large dipoles more than r²SCAN's do, so it probably exaggerates differences between layers. The slab's free faces can set its gap. The melt's height is fixed by an assumed volume for each oxide, which the added thickness mostly repeats.", "note": "This is one small glass. Its step scatters from glass to glass by 0.6 to 1.2 V, depending on the layer, so only the mean of many is a prediction. A state's shares are of its weight inside VASP's PAW spheres, and another division would give other shares.", "zero_of_the_shifts": "The blank only adds HfO₂ to HfO₂, which should shift nothing, yet its vacuum step lies 0.26 ± 0.05 V from that of the stack with no layer, for an unknown cause. So the zero of these shifts is unsure by about that much, and those from the blank were mostly more negative than the measured ones.", "threshold_shift_of_all_cells_V": {"mean": -0.456, "standard_error": 0.075, "cells": 126, "mean_from_the_stack_with_no_layer": -0.186}, "r2SCAN": {"vacuum_step_hafnia_less_silica_eV": -2.768, "slab_gap_eV": 3.496, "highest_filled_state_shares": {"O": 0.96, "Si": 0.01, "Hf": 0.0, "Gd": 0.03, "Mg": 0.0}, "lowest_empty_state_shares": {"O": 0.14, "Si": 0.0, "Hf": 0.86, "Gd": 0.0, "Mg": 0.0}, "threshold_shift_V": 1.088, "largest_force_left_eV_per_angstrom": 0.12, "dopants": {"Gd": {"effective_coordination_number": 4.76, "oxygen_bond_angstrom": 2.25, "share_of_its_oxygens_on_Si": 0.69, "share_of_its_oxygens_on_Hf": 0.31}, "Mg": {"effective_coordination_number": 3.7, "oxygen_bond_angstrom": 2.018, "share_of_its_oxygens_on_Si": 0.62, "share_of_its_oxygens_on_Hf": 0.38}}, "Si_O_Si_bridges": 40, "oxygens_on_one_Si": 16, "O_O_bonds": 0}, "structure_from_the_learned_potentials": {"cell_angstrom": [10.5, 10.5, 29.0], "elements": "O O Si O O Si O Si Si O O O Si O O O O O O O O O O Si O O O O O Si Si O Si Si O O O O Si O O O O Si Si O Si Si Si O O Si Si O Si O O O Si O O O Si O Si O O Si O O O Si O O Hf O O O Hf O Hf O O O O O O Hf O O Hf O O O O O Hf O Hf O Hf O Hf O Hf Hf O Hf Hf Hf O Hf O O Hf O O Hf O Hf O Hf O O O O O O O O Hf Hf O Hf O O O O Hf O Hf O O O O Gd O Gd Gd Mg O O O Gd Gd O O O O Mg O Gd O", "tags": "1011100100000111101111000110011001011110001000101000001011010010000110101212212112111221121111211222112222122221212121221122122111121112222112121111111111111111111", "positions_angstrom": [[6.507, 6.992, 11.087], [4.267, 9.809, 8.847], [2.742, 1.387, 12.05], [3.043, 0.639, 15.664], [1.722, 0.676, 13.161], [1.011, 0.326, 6.8], [6.202, 9.382, 6.926], [7.883, 2.795, 13.394], [4.406, 6.244, 7.268], [1.91, 1.123, 5.698], [3.037, 5.492, 7.659], [6.726, 3.792, 5.239], [10.164, 8.204, 6.687], [1.109, 6.712, 10.122], [9.925, 0.886, 11.191], [0.364, 8.549, 11.933], [10.231, 3.461, 10.756], [7.624, 4.59, 7.657], [2.475, 8.779, 10.286], [9.099, 1.974, 14.116], [4.119, 1.522, 12.868], [2.758, 0.752, 10.552], [8.337, 10.475, 7.917], [10.288, 6.881, 9.228], [7.386, 8.302, 8.965], [1.899, 4.029, 9.448], [7.913, 8.998, 11.61], [5.408, 3.419, 7.52], [9.9, 5.67, 8.222], [1.583, 7.842, 11.221], [7.197, 8.636, 13.072], [10.489, 1.35, 7.505], [3.357, 1.663, 6.225], [1.266, 3.893, 10.943], [8.288, 2.269, 6.585], [8.188, 4.38, 13.536], [2.228, 2.906, 11.82], [0.557, 6.531, 14.256], [7.694, 7.82, 10.452], [9.252, 4.658, 5.735], [2.946, 2.609, 7.506], [0.332, 9.541, 6.074], [0.711, 9.787, 14.957], [2.288, 4.052, 7.834], [7.985, 3.82, 6.267], [8.599, 2.178, 9.221], [9.2, 2.211, 10.723], [4.647, 9.438, 7.306], [2.781, 10.082, 9.417], [0.233, 6.815, 6.052], [1.908, 10.267, 8.024], [6.268, 4.406, 8.51], [8.918, 1.454, 7.823], [4.84, 5.424, 5.903], [9.773, 2.238, 15.598], [10.433, 8.205, 8.301], [2.501, 7.185, 12.459], [6.397, 4.006, 10.027], [7.622, 9.087, 7.58], [9.058, 6.94, 10.308], [4.16, 0.255, 6.453], [5.475, 5.844, 8.477], [1.657, 0.593, 14.863], [4.175, 7.852, 7.059], [10.364, 5.351, 6.69], [8.543, 8.26, 6.527], [1.026, 4.237, 6.833], [1.724, 5.935, 13.277], [7.93, 9.797, 13.993], [4.233, 2.712, 5.309], [7.979, 2.555, 11.777], [5.255, 3.833, 5.924], [5.502, 7.729, 20.098], [6.717, 0.658, 23.701], [6.774, 2.176, 19.674], [6.72, 4.157, 23.711], [1.466, 0.656, 23.702], [8.133, 0.545, 19.847], [2.761, 9.398, 23.332], [7.966, 7.658, 19.759], [6.589, 6.062, 19.578], [9.487, 2.405, 21.942], [5.571, 0.572, 20.161], [0.363, 2.396, 18.11], [5.353, 5.253, 13.37], [9.158, 7.657, 23.754], [6.765, 5.904, 21.749], [4.426, 3.85, 18.118], [5.825, 4.093, 19.988], [6.762, 9.407, 21.744], [1.574, 5.928, 19.646], [0.69, 0.645, 20.001], [0.253, 9.338, 18.162], [2.768, 7.435, 19.167], [6.766, 2.414, 21.747], [9.387, 7.53, 16.324], [9.662, 4.174, 18.155], [1.514, 5.902, 21.749], [2.764, 2.401, 23.335], [6.718, 7.659, 23.703], [6.808, 9.403, 19.606], [8.208, 5.618, 18.351], [8.013, 9.404, 23.328], [4.234, 9.4, 21.942], [0.1, 0.655, 22.228], [8.014, 2.403, 23.332], [5.06, 5.902, 18.193], [8.014, 5.904, 23.334], [2.762, 5.899, 23.337], [0.099, 7.654, 22.228], [3.907, 7.651, 23.759], [4.349, 0.646, 17.249], [3.912, 4.15, 23.761], [5.657, 0.337, 15.749], [5.348, 7.652, 22.231], [0.321, 7.641, 20.094], [4.236, 5.902, 21.949], [9.577, 0.627, 18.432], [1.465, 7.651, 23.704], [0.102, 4.155, 22.232], [3.232, 2.03, 18.474], [1.711, 9.241, 19.521], [9.158, 0.652, 23.753], [9.485, 9.406, 21.936], [8.432, 2.81, 18.826], [3.906, 0.646, 23.755], [1.516, 2.411, 21.748], [0.34, 5.953, 18.064], [0.284, 4.172, 20.059], [4.2, 3.752, 16.243], [4.23, 7.81, 17.582], [5.353, 4.154, 22.236], [2.79, 4.36, 19.318], [1.669, 2.527, 19.569], [5.692, 2.202, 17.985], [4.238, 2.404, 21.948], [1.512, 9.402, 21.745], [9.161, 4.153, 23.755], [5.347, 0.652, 22.229], [3.128, 9.746, 18.22], [9.427, 7.613, 18.335], [1.469, 4.154, 23.71], [5.634, 7.617, 16.051], [9.486, 5.904, 21.945], [9.531, 3.807, 16.106], [4.325, 3.541, 14.124], [5.61, 8.954, 13.309], [4.497, 7.077, 14.241], [9.943, 10.151, 12.883], [5.562, 0.534, 13.808], [7.648, 7.2, 13.688], [2.874, 5.27, 14.148], [5.583, 9.454, 17.939], [9.031, 5.949, 14.807], [7.105, 9.284, 16.077], [1.099, 5.063, 12.076], [8.242, 9.412, 17.985], [9.081, 1.131, 16.563], [2.95, 7.661, 16.09], [0.97, 7.981, 15.672], [6.406, 2.401, 13.866], [6.822, 5.072, 11.821], [0.841, 1.943, 15.321]]}, "structure_after_r2SCAN": {"cell_angstrom": [10.5, 10.5, 29.0], "elements": "O O Si O O Si O Si Si O O O Si O O O O O O O O O O Si O O O O O Si Si O Si Si O O O O Si O O O O Si Si O Si Si Si O O Si Si O Si O O O Si O O O Si O Si O O Si O O O Si O O Hf O O O Hf O Hf O O O O O O Hf O O Hf O O O O O Hf O Hf O Hf O Hf O Hf Hf O Hf Hf Hf O Hf O O Hf O O Hf O Hf O Hf O O O O O O O O Hf Hf O Hf O O O O Hf O Hf O O O O Gd O Gd Gd Mg O O O Gd Gd O O O O Mg O Gd O", "tags": "1011100100000111101111000110011001011110001000101000001011010010000110101212212112111221121111211222112222122221212121221122122111121112222112121111111111111111111", "positions_angstrom": [[6.547, 7.063, 11.174], [4.267, 9.809, 8.847], [2.846, 1.29, 11.952], [3.23, 0.399, 15.512], [1.87, 0.497, 13.034], [1.011, 0.326, 6.8], [6.202, 9.382, 6.926], [7.961, 2.544, 13.324], [4.406, 6.244, 7.268], [1.91, 1.123, 5.698], [3.037, 5.492, 7.659], [6.726, 3.792, 5.239], [10.164, 8.204, 6.687], [1.159, 6.675, 10.038], [10.04, 0.689, 10.998], [0.388, 8.311, 11.936], [10.31, 3.279, 10.829], [7.624, 4.59, 7.657], [2.489, 8.805, 10.329], [9.214, 1.714, 13.995], [4.269, 1.309, 12.69], [2.732, 0.805, 10.422], [8.337, 10.475, 7.917], [10.288, 6.881, 9.228], [7.386, 8.302, 8.965], [1.924, 3.975, 9.454], [8.04, 8.991, 11.54], [5.408, 3.419, 7.52], [9.9, 5.67, 8.222], [1.65, 7.748, 11.176], [7.33, 8.448, 12.953], [10.489, 1.35, 7.505], [3.357, 1.663, 6.225], [1.333, 3.772, 10.946], [8.288, 2.269, 6.585], [8.313, 4.116, 13.479], [2.35, 2.846, 11.863], [0.743, 6.372, 14.238], [7.726, 7.82, 10.423], [9.252, 4.658, 5.735], [2.946, 2.609, 7.506], [0.332, 9.541, 6.074], [0.906, 9.558, 14.839], [2.288, 4.052, 7.834], [7.985, 3.82, 6.267], [8.599, 2.178, 9.221], [9.281, 2.035, 10.673], [4.647, 9.438, 7.306], [2.775, 10.066, 9.386], [0.233, 6.815, 6.052], [1.908, 10.267, 8.024], [6.268, 4.406, 8.51], [8.918, 1.454, 7.823], [4.84, 5.424, 5.903], [9.924, 1.934, 15.459], [10.433, 8.205, 8.301], [2.611, 7.063, 12.361], [6.439, 3.998, 10.023], [7.622, 9.087, 7.58], [9.041, 6.859, 10.298], [4.16, 0.255, 6.453], [5.475, 5.844, 8.477], [1.838, 0.363, 14.722], [4.175, 7.852, 7.059], [10.364, 5.351, 6.69], [8.543, 8.26, 6.527], [1.026, 4.237, 6.833], [1.853, 5.817, 13.189], [8.086, 9.566, 13.924], [4.233, 2.712, 5.309], [8.042, 2.276, 11.724], [5.255, 3.833, 5.924], [5.684, 7.36, 19.881], [6.923, 0.281, 23.464], [6.954, 1.829, 19.449], [6.926, 3.781, 23.474], [1.672, 0.279, 23.464], [8.307, 0.219, 19.66], [2.967, 9.022, 23.095], [8.124, 7.288, 19.562], [6.765, 5.688, 19.362], [9.693, 2.029, 21.705], [5.763, 0.216, 19.942], [0.548, 2.047, 17.917], [5.546, 5.051, 13.233], [9.364, 7.281, 23.516], [6.971, 5.528, 21.512], [4.589, 3.506, 17.91], [6.006, 3.73, 19.794], [6.968, 9.031, 21.507], [1.748, 5.568, 19.414], [0.861, 0.271, 19.783], [0.469, 8.949, 17.926], [2.933, 7.073, 18.964], [6.972, 2.038, 21.51], [9.462, 7.291, 16.205], [9.839, 3.823, 17.986], [1.72, 5.525, 21.512], [2.97, 2.025, 23.098], [6.924, 7.282, 23.466], [7.005, 9.052, 19.409], [8.393, 5.257, 18.177], [8.219, 9.028, 23.091], [4.44, 9.024, 21.705], [0.306, 0.279, 21.991], [8.22, 2.027, 23.095], [5.242, 5.532, 18.014], [8.22, 5.528, 23.097], [2.968, 5.523, 23.1], [0.305, 7.278, 21.991], [4.113, 7.275, 23.522], [4.541, 0.306, 17.095], [4.118, 3.774, 23.524], [5.827, 0.002, 15.64], [5.554, 7.276, 21.994], [0.5, 7.275, 19.887], [4.442, 5.526, 21.712], [9.762, 0.268, 18.26], [1.671, 7.275, 23.467], [0.308, 3.778, 21.995], [3.424, 1.681, 18.299], [1.896, 8.872, 19.299], [9.364, 0.276, 23.516], [9.691, 9.029, 21.699], [8.619, 2.465, 18.648], [4.112, 0.27, 23.518], [1.722, 2.035, 21.511], [0.501, 5.607, 17.853], [0.472, 3.817, 19.852], [4.287, 3.461, 16.067], [4.442, 7.47, 17.438], [5.559, 3.778, 21.998], [2.938, 4.006, 19.07], [1.855, 2.174, 19.346], [5.863, 1.88, 17.778], [4.444, 2.028, 21.711], [1.718, 9.026, 21.508], [9.368, 3.776, 23.518], [5.554, 0.276, 21.992], [3.328, 9.411, 18.072], [9.595, 7.254, 18.181], [1.675, 3.778, 23.473], [5.819, 7.246, 15.934], [9.692, 5.528, 21.708], [9.68, 3.487, 15.978], [4.43, 3.335, 13.91], [5.76, 8.774, 13.271], [4.65, 6.876, 14.078], [10.026, 10.015, 12.782], [5.647, 0.303, 13.728], [7.85, 7.001, 13.527], [3.033, 5.112, 13.98], [5.776, 9.097, 17.782], [9.214, 5.704, 14.699], [7.32, 8.918, 15.932], [1.13, 4.984, 12.021], [8.462, 9.082, 17.882], [9.264, 0.794, 16.413], [3.137, 7.41, 15.98], [1.159, 7.804, 15.619], [6.511, 2.146, 13.852], [7.104, 5.059, 11.748], [0.996, 1.701, 15.166]]}, "run_times": ["melt and quench of 2 cells with the learned potential PET-MAD, 64 runs (163 atoms): 2,871 to 4,697 s each on 4 vCPUs (AMD EPYC).", "r²SCAN relaxation in VASP, 126 runs (163 atoms): 988 to 4,144 s each on 16 vCPUs (AMD EPYC, Intel Xeon).", "HSE06 single point in VASP, 4 runs (163 atoms): 1,244 to 1,640 s each on 16 vCPUs (AMD EPYC, Intel Xeon)."]}